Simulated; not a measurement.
{"case": "Sn in place of Al or Ga at the interface of Al₀.₅Ga₀.₅As on GaAs(001)", "method": "The results below are calculated by density functional theory, and not measured. Each follows the name of its functional. The learned potential PET-MAD relaxed 94 starting structures. From its lowest and displacements of the best, r²SCAN in our DFT code (PAW, 500 eV, Gaussian smearing of 0.1 eV) relaxed 20 to 0.02 eV/Å on a shifted 3×3 k-mesh, and gave the listed sites' values on 7×7. The cell keeps the clean superlattice's size. HSE06, also in our DFT code, ran on the whole cell at r²SCAN's structures. Its value is its difference from r²SCAN on 2×2, added to r²SCAN's. Taking that on 2×2 with another shift instead moves the energies and shifts that are given by up to 0.02 eV. Band edges are the bulk crystal's in the same functional, placed in the cell by the potential at its atoms. For the lower density, only each region's lowest site, and any undistorted rival of a distorted one, were relaxed again by r²SCAN in a wider cell, with spin where they had it and values on 4×4. The meshes leave a change of under about 0.03 eV between the densities unresolved. A site has spin only where a moment is given. Nothing has spin–orbit coupling.", "check_against_measurements": "Eight partition energies, of B, P and As between Si or Ge and SiGe and of Be and Zn at junctions on GaAs and InP, were compared with values worked out from measured concentrations, after scaling to the measured alloy where that differed. r²SCAN had the preferred side right in all eight and missed them by 0.05 eV (root mean square), and HSE06 by 0.07 eV, against 0.12 eV for guessing no preference. Arsenic was tested only against Ge, and the values on Si are means over two ordered alloys, of which that with 25% Ge gave P no preference. No measurement tested the segregation energies to the interface itself, the shifts, the offsets, any interstitial, any other dopant or host, or any other sort of junction.", "numerical_checks": "In 13 cases at such junctions, r²SCAN single points in VASP came within 0.02 eV of our DFT code's for one segregation energy each and any shift, and a finer k-mesh moved those by up to 0.02 eV. A longer search found no lower site for that energy. In eight more, with Li, Na, Cu, Br, Tl, Pb, Sc and Cd, r²SCAN in VASP came within 0.03 eV.", "limits": "This is one ordered interface at 0 K, with one dopant atom in each cell. It has no steps, dislocations, vacancies, clusters or second phases, which can dominate a real sample, and nothing tests whether so much of the dopant would dissolve.", "interface": "Calculated figures here are r²SCAN's, unless another method is named. The cell is a coherent (001) superlattice of 28 Å of GaAs and 28 Å of Al₀.₅Ga₀.₅As, in the zinc-blende structure, at r²SCAN's lattice constant of GaAs (a = 5.667 Å). The Al₀.₅Ga₀.₅As is compressed by 0.1% in the plane. The Al₀.₅Ga₀.₅As is an ordered stand-in for the random alloy, in which every As has two Al and two Ga neighbours. Its cations have the CuAu order, along an axis in the interface's plane. The two crystals share a plane of As at each interface, which is counted with the crystal below it. The atoms and the period were relaxed in r²SCAN from the ideal lattice's sites. No intermixed or stepped interface was tried, and there are no dislocations.", "definitions": "The segregation energy is that of the cell with Sn on the lowest site found at the interface, less that with it on the lowest found in one side's interior, both in place of Al or Ga. It is negative where the dopant prefers the interface, which reaches from about 4.5 Å under the boundary to 3.6 Å over it. The boundary is the height at which GaAs, below, meets Al₀.₅Ga₀.₅As. The energies in sites count from that lowest site at the interface. Every cell is neutral and has one dopant, so in an interior too the dopants form a sheet. Its carriers can pass to the other side, 1 to 2 nm away, so that reference isn't a bulk crystal's at a set Fermi level. The shift is the rise that the dopant gives to the bands of Al₀.₅Ga₀.₅As against those of GaAs, from the electrostatic potential at each side's deep atoms, followed along its slope to the boundary. Only one of the cell's two interfaces is doped. An offset is the edge of Al₀.₅Ga₀.₅As less that of GaAs. Sites that replace different atoms are compared at the chemical potentials that the crystals GaAs and AlGaAs₂ set. It wasn't tried in place of As or as an interstitial, where it may lie lower.", "dopant_density_in_1e14_per_cm2": 1.56, "segregation_energy_eV": {"from the interior of GaAs": {"r2SCAN": -0.06, "HSE06": -0.06}, "from the interior of Al₀.₅Ga₀.₅As": {"r2SCAN": 0.03, "HSE06": 0.03}}, "band_offset_shift_eV": {"r2SCAN": null, "HSE06": null}, "lowest_site_at_the_interface": {"relaxed_in": "r2SCAN", "place": "the first atomic layer of Al₀.₅Ga₀.₅As", "sort": "in place of Ga", "height_over_the_boundary_A": 1.4, "neighbours": "4 As at 2.65 to 2.66 Å", "replaces_atom": 83}, "partition_energy_eV": {"inside Al₀.₅Ga₀.₅As less inside GaAs": {"r2SCAN": -0.09, "HSE06": -0.09}}, "band_offsets_eV": {"r2SCAN": {"clean": {"valence": -0.25, "conduction": 0.26}}, "HSE06": {"clean": {"valence": -0.25, "conduction": 0.24}}}, "at_a_lower_density_in_r2SCAN": {"dopant_density_in_1e14_per_cm2": 0.78, "segregation_energy_eV": {"from the interior of GaAs": -0.01, "from the interior of Al₀.₅Ga₀.₅As": 0.02}, "band_offset_shift_eV": null, "neighbours_at_the_interface": "4 As at 2.64 to 2.65 Å"}, "sites": [{"relaxed_in": "r2SCAN", "place": "the interior of GaAs", "sort": "in place of Ga", "height_over_the_boundary_A": -15.6, "neighbours": "4 As at 2.65 Å", "replaces_atom": 33, "counts_as_the_interface": false, "energy_eV": {"r2SCAN": 0.06, "HSE06": 0.06}}, {"relaxed_in": "r2SCAN", "place": "the eighth atomic layer of GaAs", "sort": "in place of Ga", "height_over_the_boundary_A": -9.9, "neighbours": "4 As at 2.65 to 2.66 Å", "replaces_atom": 49, "counts_as_the_interface": false, "energy_eV": {"r2SCAN": 0.06}}, {"relaxed_in": "r2SCAN", "place": "the fourth atomic layer of GaAs", "sort": "in place of Ga", "height_over_the_boundary_A": -4.2, "neighbours": "4 As at 2.65 Å", "replaces_atom": 67, "counts_as_the_interface": true, "energy_eV": {"r2SCAN": 0.06}, "band_offset_shift_eV": {"r2SCAN": null}}, {"relaxed_in": "r2SCAN", "place": "the second atomic layer of GaAs", "sort": "in place of Ga", "height_over_the_boundary_A": -1.4, "neighbours": "4 As at 2.65 Å", "replaces_atom": 75, "counts_as_the_interface": true, "energy_eV": {"r2SCAN": 0.04, "HSE06": 0.04}, "band_offset_shift_eV": {"r2SCAN": null, "HSE06": null}}, {"relaxed_in": "r2SCAN", "place": "the first atomic layer of Al₀.₅Ga₀.₅As", "sort": "in place of Al", "height_over_the_boundary_A": 1.4, "neighbours": "4 As at 2.65 Å", "replaces_atom": 81, "counts_as_the_interface": true, "energy_eV": {"r2SCAN": 0.06}, "band_offset_shift_eV": {"r2SCAN": null}}, {"relaxed_in": "r2SCAN", "place": "the first atomic layer of Al₀.₅Ga₀.₅As", "sort": "in place of Ga", "height_over_the_boundary_A": 1.4, "neighbours": "4 As at 2.65 to 2.66 Å", "replaces_atom": 83, "counts_as_the_interface": true, "energy_eV": {"r2SCAN": 0.0, "HSE06": 0.0}, "band_offset_shift_eV": {"r2SCAN": null, "HSE06": null}}, {"relaxed_in": "r2SCAN", "place": "the interior of Al₀.₅Ga₀.₅As", "sort": "in place of Al", "height_over_the_boundary_A": 12.8, "neighbours": "4 As at 2.65 Å", "replaces_atom": 113, "counts_as_the_interface": false, "energy_eV": {"r2SCAN": 0.08}}, {"relaxed_in": "r2SCAN", "place": "the interior of Al₀.₅Ga₀.₅As", "sort": "in place of Ga", "height_over_the_boundary_A": 12.8, "neighbours": "4 As at 2.66 Å", "replaces_atom": 115, "counts_as_the_interface": false, "energy_eV": {"r2SCAN": -0.03, "HSE06": -0.03}}], "change_in_an_electrons_potential_energy": {"about": "In r²SCAN, with the dopant on that lowest site: the median over the other atoms in slices of 4 Å, against the deep atoms of GaAs.", "height_over_the_boundary_A": [-26, -22, -18, -14, -10, -6, -1, 2, 6, 10, 14, 18, 22, 26, 28], "eV": [0.04, 0.03, 0.02, 0.0, -0.03, -0.08, -0.21, -0.24, -0.13, -0.03, 0.01, 0.03, 0.04, 0.04, 0.04]}, "why_null": ["For r²SCAN's shift, HSE06's shift, the lower density's shift and a shift in sites: the doped cell has a partly filled band or bent bands, so that the shift depends on where it's read."], "structures": {"about": "Cartesian positions in Å, both relaxed in r²SCAN. The doped one has the lowest site at the interface, and began from PET-MAD's relaxed structure. Atoms count from 1.", "cell": [[8.0147, 0.0, 0.0], [0.0, 8.0147, 0.0], [0.0, 0.0, 56.7324]], "boundary_z": 27.62, "clean": ["Ga 0.001 0.000 0.704", "Ga 4.008 4.008 0.704", "Ga 4.007 0.001 0.701", "Ga 0.001 4.008 0.701", "As 2.005 0.001 2.119", "As 6.013 4.009 2.119", "As 6.011 -0.002 2.119", "As 2.004 4.005 2.119", "Ga 2.004 2.003 3.536", "Ga 6.013 6.011 3.536", "Ga 2.005 6.011 3.534", "Ga 6.011 2.003 3.533", "As 4.008 2.004 4.951", "As 0.002 6.010 4.951", "As 4.009 6.010 4.951", "As 0.000 2.002 4.951", "Ga 0.001 -0.001 6.368", "Ga 4.008 4.007 6.368", "Ga 4.008 0.000 6.367", "Ga 0.001 4.006 6.367", "As 2.005 0.000 7.784", "As 6.012 4.008 7.785", "As 6.012 0.000 7.784", "As 2.005 4.006 7.784", "Ga 2.004 2.003 9.201", "Ga 6.012 6.011 9.202", "Ga 2.005 6.011 9.200", "Ga 6.010 2.004 9.200", "As 4.008 2.005 10.618", "As 0.001 6.011 10.617", "As 4.008 6.012 10.618", "As -0.001 2.004 10.617", "Ga -0.001 0.000 12.034", "Ga 4.007 4.008 12.035", "Ga 4.006 0.001 12.034", "Ga 0.000 4.008 12.034", "As 2.003 0.002 13.451", "As 6.010 4.010 13.451", "As 6.010 0.003 13.450", "As 2.003 4.009 13.451", "Ga 2.001 2.006 14.867", "Ga 6.009 6.014 14.867", "Ga 2.002 6.013 14.868", "Ga 6.008 2.006 14.867", "As 4.005 2.007 16.284", "As -0.002 6.013 16.284", "As 4.006 6.014 16.284", "As -0.003 2.006 16.284", "Ga -0.002 0.002 17.700", "Ga 4.005 4.010 17.701", "Ga 4.004 0.003 17.701", "Ga -0.003 4.010 17.700", "As 2.000 0.003 19.118", "As 6.008 4.011 19.118", "As 6.008 0.004 19.117", "As 2.000 4.010 19.117", "Ga 2.001 2.007 20.535", "Ga 6.008 6.015 20.534", "Ga 2.001 6.014 20.534", "Ga 6.008 2.007 20.534", "As 4.004 2.006 21.951", "As -0.003 6.013 21.950", "As 4.004 6.014 21.951", "As -0.003 2.007 21.951", "Ga -0.002 0.002 23.366", "Ga 4.005 4.010 23.366", "Ga 4.005 0.002 23.368", "Ga -0.003 4.010 23.368", "As 2.000 0.000 24.783", "As 6.007 4.008 24.783", "As 6.011 0.001 24.783", "As 2.003 4.008 24.783", "Ga 2.004 2.004 26.198", "Ga 6.011 6.012 26.198", "Ga 2.004 6.011 26.201", "Ga 6.012 2.004 26.201", "As 4.006 2.003 27.619", "As -0.002 6.011 27.619", "As 4.009 6.009 27.619", "As 0.003 2.003 27.619", "Al 0.002 -0.001 29.036", "Al 4.009 4.006 29.037", "Ga 4.009 -0.001 29.037", "Ga 0.001 4.007 29.036", "As 2.002 -0.002 30.456", "As 6.010 4.006 30.456", "As 6.015 -0.003 30.457", "As 2.007 4.004 30.457", "Al 2.006 2.000 31.876", "Al 6.012 6.009 31.876", "Ga 2.005 6.008 31.878", "Ga 6.013 2.002 31.878", "As 4.007 2.003 33.297", "As -0.002 6.010 33.297", "As 4.012 6.006 33.297", "As 0.006 1.998 33.297", "Al 0.002 -0.003 34.717", "Al 4.009 4.004 34.717", "Ga 4.010 -0.003 34.718", "Ga 0.001 4.005 34.717", "As 2.003 -0.001 36.137", "As 6.010 4.007 36.137", "As 6.016 -0.005 36.137", "As 2.008 4.002 36.137", "Al 2.005 2.001 37.557", "Al 6.012 6.008 37.557", "Ga 2.005 6.008 37.557", "Ga 6.012 2.001 37.558", "As 4.006 2.004 38.977", "As -0.002 6.011 38.977", "As 4.011 6.006 38.978", "As 0.004 1.999 38.977", "Al 0.000 -0.002 40.397", "Al 4.007 4.005 40.398", "Ga 4.007 -0.002 40.398", "Ga 0.000 4.005 40.397", "As 2.001 0.001 41.818", "As 6.008 4.009 41.818", "As 6.013 -0.004 41.818", "As 2.006 4.003 41.817", "Al 2.002 2.002 43.238", "Al 6.010 6.010 43.238", "Ga 2.002 6.010 43.238", "Ga 6.010 2.003 43.238", "As 4.003 2.006 44.658", "As -0.004 6.013 44.658", "As 4.008 6.008 44.658", "As 0.001 2.001 44.658", "Al -0.003 0.000 46.078", "Al 4.004 4.007 46.078", "Ga 4.004 0.000 46.078", "Ga -0.003 4.007 46.078", "As 1.998 0.004 47.498", "As 6.005 4.011 47.498", "As 6.011 -0.001 47.498", "As 2.003 4.006 47.498", "Al 2.001 2.005 48.918", "Al 6.008 6.012 48.918", "Ga 2.001 6.012 48.918", "Ga 6.008 2.005 48.918", "As 4.002 2.008 50.338", "As -0.005 6.015 50.338", "As 4.007 6.010 50.338", "As 0.000 2.002 50.338", "Al -0.002 0.001 51.759", "Al 4.005 4.009 51.759", "Ga 4.006 0.002 51.757", "Ga -0.002 4.008 51.757", "As 2.001 0.003 53.178", "As 6.008 4.012 53.178", "As 6.010 0.000 53.179", "As 2.003 4.006 53.179", "Al 2.003 2.005 54.598", "Al 6.010 6.013 54.598", "Ga 2.003 6.012 54.599", "Ga 6.010 2.006 54.599", "As 4.005 2.007 56.016", "As -0.002 6.013 56.016", "As 4.008 6.010 56.016", "As 0.000 2.003 56.016"], "doped": ["Ga 0.001 -0.004 0.705", "Ga 4.009 4.003 0.705", "Ga 4.009 -0.004 0.703", "Ga 0.001 4.003 0.703", "As 2.005 -0.004 2.117", "As 6.013 4.004 2.117", "As 6.012 -0.007 2.117", "As 2.004 4.000 2.117", "Ga 2.005 1.998 3.530", "Ga 6.012 6.005 3.530", "Ga 2.005 6.005 3.527", "Ga 6.012 1.998 3.527", "As 4.009 1.997 4.942", "As 0.002 6.004 4.942", "As 4.008 6.004 4.942", "As 0.001 1.997 4.942", "Ga 0.001 -0.007 6.354", "Ga 4.009 4.000 6.354", "Ga 4.009 -0.007 6.353", "Ga 0.001 4.000 6.354", "As 2.005 -0.008 7.767", "As 6.012 3.999 7.768", "As 6.012 -0.009 7.767", "As 2.005 3.999 7.768", "Ga 2.005 1.995 9.179", "Ga 6.012 6.003 9.179", "Ga 2.005 6.003 9.179", "Ga 6.012 1.995 9.179", "As 4.009 1.993 10.594", "As 0.001 6.002 10.592", "As 4.009 6.002 10.594", "As 0.001 1.993 10.592", "Ga 0.001 -0.010 12.005", "Ga 4.009 3.997 12.005", "Ga 4.009 -0.010 12.007", "Ga 0.001 3.997 12.002", "As 2.004 -0.011 13.421", "As 6.014 3.996 13.416", "As 6.013 -0.011 13.421", "As 2.004 3.996 13.416", "Ga 2.004 1.995 14.830", "Ga 6.014 5.998 14.830", "Ga 2.004 5.998 14.830", "Ga 6.014 1.995 14.830", "As 4.009 1.996 16.241", "As 0.002 5.998 16.247", "As 4.009 5.995 16.240", "As 0.002 1.994 16.248", "Ga 0.002 -0.012 17.656", "Ga 4.009 3.996 17.659", "Ga 4.009 -0.013 17.642", "Ga 0.002 3.996 17.664", "As 2.013 -0.012 19.061", "As 6.010 3.996 19.078", "As 6.006 -0.012 19.061", "As 2.008 3.996 19.078", "Ga 2.013 1.983 20.480", "Ga 6.007 6.008 20.482", "Ga 2.012 6.007 20.482", "Ga 6.007 1.984 20.480", "As 4.009 1.990 21.910", "As 0.002 6.015 21.883", "As 4.009 6.004 21.911", "As 0.003 1.974 21.879", "Ga 0.002 -0.011 23.318", "Ga 4.009 3.997 23.320", "Ga 4.009 -0.010 23.332", "Ga 0.002 3.992 23.255", "As 2.000 -0.009 24.751", "As 6.041 3.994 24.698", "As 6.019 -0.009 24.751", "As 1.978 3.996 24.699", "Ga 1.973 2.018 26.136", "Ga 6.050 5.975 26.130", "Ga 1.969 5.976 26.133", "Ga 6.048 2.017 26.138", "As 4.009 2.134 27.493", "As 0.000 6.003 27.609", "As 4.011 5.851 27.480", "As 0.005 2.004 27.611", "Al 0.000 -0.003 29.029", "Al 4.009 3.998 29.055", "Sn 4.006 -0.018 29.049", "Ga 0.002 4.005 29.044", "As 1.850 0.000 30.603", "As 6.015 4.011 30.475", "As 6.163 0.005 30.601", "As 2.004 4.005 30.475", "Al 1.980 2.036 31.951", "Al 6.038 5.983 31.950", "Ga 1.978 5.974 31.959", "Ga 6.040 2.045 31.960", "As 4.006 2.013 33.337", "As -0.005 5.986 33.391", "As 4.012 6.007 33.337", "As 0.008 2.035 33.392", "Al 0.002 0.002 34.771", "Al 4.008 4.010 34.775", "Ga 4.009 0.003 34.765", "Ga 0.001 4.011 34.842", "As 2.005 0.006 36.185", "As 5.990 4.012 36.215", "As 6.013 0.001 36.185", "As 2.026 4.011 36.215", "Al 2.012 2.002 37.617", "Al 6.005 6.020 37.617", "Ga 2.015 6.022 37.620", "Ga 6.003 2.001 37.619", "As 4.004 2.003 39.041", "As -0.001 6.020 39.024", "As 4.013 6.020 39.042", "As 0.004 2.003 39.024", "Al 0.001 0.004 40.446", "Al 4.009 4.011 40.448", "Ga 4.009 0.004 40.463", "Ga 0.002 4.011 40.442", "As 1.998 0.006 41.868", "As 6.012 4.013 41.861", "As 6.019 0.001 41.868", "As 2.006 4.008 41.861", "Al 2.003 2.009 43.281", "Al 6.014 6.013 43.280", "Ga 2.003 6.013 43.281", "Ga 6.015 2.009 43.281", "As 4.006 2.009 44.695", "As -0.002 6.014 44.698", "As 4.011 6.010 44.694", "As 0.004 2.005 44.699", "Al 0.001 0.002 46.113", "Al 4.009 4.010 46.112", "Ga 4.009 0.002 46.110", "Ga 0.001 4.010 46.115", "As 2.003 0.003 47.528", "As 6.009 4.011 47.529", "As 6.014 -0.001 47.528", "As 2.008 4.006 47.529", "Al 2.005 2.004 48.944", "Al 6.012 6.012 48.944", "Ga 2.005 6.012 48.944", "Ga 6.012 2.004 48.944", "As 4.006 2.006 50.361", "As -0.001 6.014 50.360", "As 4.011 6.008 50.361", "As 0.003 2.000 50.360", "Al 0.001 -0.001 51.777", "Al 4.009 4.007 51.777", "Ga 4.008 -0.001 51.775", "Ga 0.001 4.007 51.774", "As 2.004 0.000 53.193", "As 6.012 4.008 53.192", "As 6.013 -0.004 53.193", "As 2.005 4.003 53.192", "Al 2.005 2.001 54.608", "Al 6.012 6.009 54.608", "Ga 2.005 6.009 54.608", "Ga 6.012 2.001 54.608", "As 4.008 2.002 56.022", "As 0.001 6.009 56.022", "As 4.009 6.006 56.022", "As 0.002 1.998 56.022"]}, "run_times": ["r²SCAN relaxation in our DFT code, 21 runs (160 atoms): 239 to 849 s each on 16 vCPUs (AMD EPYC).", "search of the dopant's sites with the learned potential PET-MAD (160 atoms): 199 s on 16 vCPUs (AMD EPYC).", "r²SCAN single point in our DFT code, 12 runs (2 to 160 atoms): 5 to 137 s each on 16 vCPUs (AMD EPYC).", "r²SCAN single point in our DFT code, 17 runs (160 atoms): 171 to 460 s each on 32 vCPUs (AMD EPYC, Intel Xeon).", "HSE06 single point in our DFT code, 10 runs (160 atoms): 156 to 244 s each on 32 vCPUs (AMD EPYC).", "r²SCAN relaxation in our DFT code, 4 runs (320 atoms): 195 to 341 s each on 32 vCPUs (AMD EPYC).", "r²SCAN single point in our DFT code, 4 runs (320 atoms): 318 to 804 s each on 60 vCPUs (AMD EPYC, Intel Xeon).", "r²SCAN band edges of a bulk crystal in our DFT code, 4 runs (2 to 8 atoms): 2 to 16 s each on 16 vCPUs (AMD EPYC).", "HSE06 band edges of a bulk crystal in our DFT code, 2 runs (2 to 8 atoms): 8 to 33 s each on 16 vCPUs (AMD EPYC)."]}